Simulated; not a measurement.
{"formula": "Ti2VPdN", "space_group": "P4/mmm", "property": "plasma frequency and Fermi velocity", "method": {"name": "r²SCAN", "program": "The DFT code and BoltzTraP2 26.3.1", "known_error": "In our tests on 28 metals, its plasma frequencies missed the measured ones by 13% in the median and were mostly too high, most of all in the magnets Fe and FeSn, at 1.7 and 2.6 times the measured."}, "notes": ["BoltzTraP2 interpolated the bands from 6624 irreducible k-points. The sums over the Fermi surface are at 300 K, without spin–orbit coupling. The plasma frequency is Drude's, unscreened. All electrons are taken to have one mean free path λ, which isn't calculated. Correlations that make electrons heavier are left out.", "These are the figures of the magnetic order that is given, and can change much with that order.", "The remaining notes are on the crystal's structure and ground state.", "r²SCAN can give a metal moments that are too large, or that the real one lacks, and can choose the wrong order."], "structure": {"cell": {"a": 4.127, "c": 3.897}, "sites": [["Ti", "2e", 0, 0.5, 0.5], ["V", "1a", 0, 0, 0], ["Pd", "1c", 0.5, 0.5, 0], ["N", "1b", 0, 0, 0.5]], "relaxed_in": "r²SCAN", "starting_structure": "a calculated one from the Alexandria database"}, "values": {"plasma_frequency_eV": 2.61, "rms_fermi_velocity_1e5_m_per_s": 3.18, "resistivity_times_mean_free_path_1e-16_ohm_m2": 27.1, "lowest_plasma_frequency_eV": 1.64, "highest_plasma_frequency_eV": 2.98, "resistivity_times_mean_free_path_along_best_axis_1e-16_ohm_m2": 22.1, "resistivity_times_mean_free_path_along_worst_axis_1e-16_ohm_m2": 50.0}, "ground_state": {"method": "r²SCAN", "program": "dft", "energy_above_hull_meV_per_atom": 17, "magnetic_order": "antiferromagnetic"}, "notes_on_the_results": {"notes": ["The plasma frequency is 2.98 eV in the ab plane and 1.64 along c, with a root mean square of 2.61. On their own k-mesh, these sums have 0.34 states per eV and atom at the Fermi level.", "The resistivity times λ is 22.1 × 10⁻¹⁶ Ω m² in the ab plane and 50.0 along c, with a harmonic mean of 27.1."]}, "run_times": {"this_property": ["r²SCAN single point with band energies, 23 runs (10 atoms, 648 k-points, spin-polarised): from 17 s (bands at 65 k-points) to 39 s (bands at 736 k-points) on 16 vCPUs (AMD EPYC), summing to 11 min.", "BoltzTraP2, band interpolation and Boltzmann transport, 5 runs (10 atoms, 14 bands): from 5 s (65 irreducible k-points) to 60 s (2,448 irreducible k-points) on 4 vCPUs (AMD EPYC), summing to 97 s.", "BoltzTraP2, band interpolation and Boltzmann transport (10 atoms, 14 bands, 6,624 irreducible k-points): 3.7 min on 32 vCPUs (AMD EPYC).", "Together these used 4.9 vCPU-hours."]}}